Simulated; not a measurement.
{"formula": "SrBi2Ta2O9", "space_group": "Cmc2_1", "property": "a dopant's or impurity's charge states, levels and formation energy", "of": {"defect": "La on Bi's site"}, "series": ["Guests on Bi's site in SrBi2Ta2O9 (Cmc2_1)", "La on Bi's site in different crystals"], "results": {"r²SCAN": {"method": {"name": "r²SCAN supercell at one k-point, searched from several starting structures in PBEsol, corrected for its size, and set against HSE06's band edges, with the energies of the states that are stable or nearly so from a larger supercell of 252 atoms", "program": "VASP 6.6.1 for the supercells and the alignment of the band edges, and our DFT code for the host's permittivities, gap in HSE06 and competing phases, with our own scripts for the search, the relaxations and the size correction", "known_error": "As it's run here, against 16 measured levels of s and p elements on a site (12 in Si or Ge), this method was 0.09 eV off on average, or 7% of the gap (34% at worst), where guessing mid-gap is 31% off. That passed our mark. It gave no value for 2 more. The tests of the method as it's run here weren't blind: the calculation, and our rules for which values count, were refined after results on those cases had been seen, though nothing was fitted to them. Formation energies were checked only for 8 interstitial 3d metals in Si, and were 0.43 eV (16%) from measured ones on average, and mostly too low.", "formation_energies": "They are VASP's, all raised by 0.01 eV, which is our DFT code's difference from it on single points at a charge of 0, each with its own elements. That is because VASP's PAW files here are lighter. At a charge of +4 the shifted energy still lies about 0.17 eV above our DFT code's."}, "values": {"host_band_gap_in_HSE06_eV": 3.77, "stable_charges": [4, 2, 0], "further_charges_may_be_stable": true, "transition_levels": [{"charges": "+4/+2", "above_valence_band_eV": 0.88, "below_conduction_band_eV": 2.88}, {"charges": "+2/0", "above_valence_band_eV": 0.9, "below_conduction_band_eV": 2.87}], "formation_energy_with_fermi_level_at_valence_band_top_eV": {"+4": -3.44, "+3": -2.52, "+2": -1.67, "0": 0.12}, "formation_energy_with_fermi_level_in_mid_gap_eV": 0.12, "growth_for_these_energies": {"favours_the_defect": "most", "chemical_potentials_from_elements_at_0_K_eV": {"La": -6.27, "Bi": 0.0}, "in_equilibrium_with": ["solid La₃Bi₅O₁₂ (structure by analogy)", "solid Sr₂Ta₂O₇ from the Materials Project", "solid LaTaO₄ from the Materials Project"]}}, "bader_charges": {"method": "Bader's partition of r²SCAN's density in our DFT code, on VASP's structures and spins, in units of e. They are usually much smaller than formal charges.", "by_the_cell's_charge": {"+4": {"guest": 2.22, "atom_that_it_replaces": 1.98, "nearest_neighbours": [{"element": "O", "count": 7, "mean_charge": -1.02, "in_the_perfect_crystal": -1.25}]}, "+2": {"guest": 2.24, "atom_that_it_replaces": 1.98, "nearest_neighbours": [{"element": "O", "count": 8, "mean_charge": -1.12, "in_the_perfect_crystal": -1.25}]}, "0": {"guest": 2.22, "atom_that_it_replaces": 1.98, "nearest_neighbours": [{"element": "O", "count": 6, "mean_charge": -1.26, "in_the_perfect_crystal": -1.23}]}}}, "second_code": {"method": "Our DFT code repeated the stable states in r²SCAN as single points on VASP's structures and spins, with its own PAW files and its own energies of the elements. It then searched each for a lower electronic state, with the spin free and the atoms held. The structures, the band edges, any change in a larger supercell and any hydrogen-like estimate are taken from the first calculation, so those aren't checked.", "levels_above_valence_band": {"(+4/+2)": {"VASP_eV": 0.88, "dft_eV": 0.94, "difference_as_percent_of_the_gap": 1.4}, "(+2/0)": {"VASP_eV": 0.9, "dft_eV": 0.93, "difference_as_percent_of_the_gap": 0.9}}, "formation_energy_from_the_elements_in_mid_gap": {"VASP_eV": -6.15, "dft_eV": -6.15, "difference_as_percent": 0.1}, "search_by_charge": {"+4": "It found no state more than 0.05 eV lower.", "+2": "It found no state more than 0.05 eV lower.", "0": "It found no state more than 0.05 eV lower."}}}, "HSE06": {"method": {"name": "HSE06 supercell at one k-point, with the atoms relaxed from where r²SCAN left them after a search in PBEsol, and corrected for its size, with r²SCAN's changes of energy in a larger supercell of 252 atoms", "program": "Our DFT code, after the semilocal runs in VASP 6.6.1, with our own scripts for the search, the relaxations and the size correction", "known_error": "As it's run here, against 18 measured levels of s and p elements on a site (13 in Si or Ge), this method was 0.08 eV off on average, or 9% of the gap (36% at worst), and mostly too high, where guessing mid-gap is 32% off. That passed our mark. The tests of the method as it's run here weren't blind: the calculation, and our rules for which values count, were refined after results on those cases had been seen, though nothing was fitted to them."}, "values": {"host_band_gap_eV": 3.76, "stable_charges": [4, 2, 0], "further_charges_may_be_stable": true, "transition_levels": [{"charges": "+4/+2", "above_valence_band_eV": 0.99}, {"charges": "+2/0", "above_valence_band_eV": 1.0}]}}, "DD-RSH-CAM": {"method": {"name": "DD-RSH-CAM supercell at one k-point, with the atoms relaxed from where r²SCAN left them after a search in PBEsol, and corrected for its size, with r²SCAN's changes of energy in a larger supercell of 252 atoms", "program": "Our DFT code, after the semilocal runs in VASP 6.6.1, with our own scripts for the search, the relaxations and the size correction", "known_error": "As it's run here, against 16 measured levels of s and p elements on a site (13 in Si or Ge), this method was 0.10 eV off on average, or 10% of the gap (42% at worst), and mostly too high, where guessing mid-gap is 31% off. That passed our mark. It gave no value for 2 more. The tests of the method as it's run here weren't blind: the calculation, and our rules for which values count, were refined after results on those cases had been seen, though nothing was fitted to them."}, "values": {"stable_charges": null, "transition_levels": null}}}, "formation_energy_from_the_elements_in_mid_gap": {"about": "The guest comes from its element at 0 K, and any atom that it replaces returns to its own, so no compound limits their chemical potentials. The Fermi level is in the middle of HSE06's gap, and each method has its own lowest charge there. The elements have r²SCAN's structures and magnetic orders in each method, but for weak moments and moves worth under 0.05 eV, and any change that r²SCAN found in a larger supercell is added in each. Unless it's noted otherwise, the r²SCAN and rev-vdW-DF2 values are VASP's, shifted by our DFT code's difference from it on single points in r²SCAN. The HSE06 value comes from the same code and supercells as its levels, with no dispersion forces. The rev-vdW-DF2 value comes from single points in VASP on r²SCAN's structures and spins, at each charge within 0.5 eV of the lowest in r²SCAN. HSE06's and rev-vdW-DF2's formation energies haven't been checked against measurements. HSE06's value rests on elemental La, and a hybrid is poorly suited to a metal with partly filled d bands.", "r²SCAN": {"program": "VASP, shifted towards our DFT code", "charge": 0, "energy_eV": -6.15}, "HSE06": {"program": "our DFT code", "charge": 0, "energy_eV": -6.18, "by_charge_with_fermi_level_at_valence_band_top_eV": {"+4": -10.17, "+2": -8.18, "0": -6.18}}, "rev-vdW-DF2": {"program": "VASP, shifted towards our DFT code", "charge": 0, "energy_eV": -5.75}, "agreement": {"on_the_sign": "they agree", "spread_eV": 0.43, "spread_as_percent_of_the_mean_size": 7}}, "explaining_quantities": {"about": "These are for the first supercell, and the charges that came out stable, except those whose energy is only an estimate. Each functional relaxes from the last one's structure, and stops once it's predicted to gain under 8 meV more (16 in r²SCAN, after its first step), so distances may be a few hundredths of an Å off its own minimum, or still the last one's. One k-point can split bonds that should be equal, by as much as 6% for a soft centre in a narrow gap, and so a splitting of that size doesn't show a real distortion. A guest's move off its site may be false too. Orbitals are Kohn–Sham ones at the supercell's one k-point, which misses the band edges, and count from that functional's own valence-band top with no correction for the cell's charge, so they aren't transition levels. The nearest atoms needn't all be bonded.", "host_band_edges_on_r²SCAN's_structure_with_the_mean_potentials_aligned": {"r²SCAN": {"valence_band_top_eV": 0.0, "conduction_band_bottom_eV": 2.92}, "HSE06": {"valence_band_top_eV": -0.57, "conduction_band_bottom_eV": 3.2}}, "host_static_permittivity_in_r²SCAN_principal_values": [65.8, 75.7, 85.4], "r²SCAN": {"moments_and_shares": "within VASP's atomic spheres", "nearest_atoms_of_the_replaced_atom_Å": {"O": [2.18, 2.27, 2.32, 2.46, 2.53, 2.61]}, "by_charge": {"+4": {"nearest_atoms_Å": {"O": [2.35, 2.49, 2.5, 2.52, 2.53, 2.56, 2.62]}, "guest_off_its_site_Å": 0.9, "largest_move_of_a_host_atom_Å": 1.87, "the_cell's_moment_μB": 0, "highest_filled_orbital": {"eV": -0.03, "percent_on_the_guest": 1}, "lowest_empty_orbital": {"eV": 3.29, "percent_on_the_guest": 0}}, "+2": {"nearest_atoms_Å": {"O": [2.4, 2.45, 2.5, 2.56, 2.6, 2.64, 2.7, 2.78]}, "guest_off_its_site_Å": 0.66, "largest_move_of_a_host_atom_Å": 1.26, "the_cell's_moment_μB": 0, "highest_filled_orbital": {"eV": 0.14, "percent_on_the_guest": 1}, "lowest_empty_orbital": {"eV": 3.29, "percent_on_the_guest": 0}}, "0": {"nearest_atoms_Å": {"O": [2.42, 2.45, 2.46, 2.51, 2.51, 2.57, 3.01]}, "guest_off_its_site_Å": 0.26, "largest_move_of_a_host_atom_Å": 0.16, "the_cell's_moment_μB": 0, "highest_filled_orbital": {"eV": -0.03, "percent_on_the_guest": 0}, "lowest_empty_orbital": {"eV": 3.25, "percent_on_the_guest": 0}}}}, "HSE06": {"moments_and_shares": "Hirshfeld's and Voronoi's, in our DFT code", "nearest_atoms_of_the_replaced_atom_Å": {"O": [2.13, 2.23, 2.31, 2.55]}, "by_charge": {"+4": {"nearest_atoms_Å": {"O": [2.46, 2.47, 2.51, 2.52, 2.56, 2.61]}, "guest_off_its_site_Å": 0.94, "largest_move_of_a_host_atom_Å": 1.87, "the_cell's_moment_μB": 0, "highest_filled_orbital": {"eV": -0.04, "percent_on_the_guest": 1}, "lowest_empty_orbital": {"eV": 4.17, "percent_on_the_guest": 0}}, "+2": {"nearest_atoms_Å": {"O": [2.43, 2.46, 2.54, 2.59, 2.68, 2.72]}, "guest_off_its_site_Å": 0.68, "largest_move_of_a_host_atom_Å": 1.26, "the_cell's_moment_μB": 0, "highest_filled_orbital": {"eV": 0.1, "percent_on_the_guest": 1}, "lowest_empty_orbital": {"eV": 4.17, "percent_on_the_guest": 0}}, "0": {"nearest_atoms_Å": {"O": [2.38, 2.42, 2.44, 2.46, 2.51, 2.58]}, "guest_off_its_site_Å": 0.26, "largest_move_of_a_host_atom_Å": 0.17, "the_cell's_moment_μB": 0, "highest_filled_orbital": {"eV": 0.0, "percent_on_the_guest": 0}, "lowest_empty_orbital": {"eV": 4.12, "percent_on_the_guest": 0}}}}}, "structure": {"host": {"relaxed_in": "r²SCAN", "relaxed_by": "our DFT code", "cell": {"a": 25.143, "b": 5.553, "c": 5.558}, "sites": [["Sr", "4a", 0, 0.2478, 0], ["Bi", "8b", 0.1999, 0.2819, 0.0875], ["Ta", "8b", 0.0833, 0.2521, 0.4973], ["O", "4a", 0, 0.2068, 0.4833], ["O", "8b", 0.0675, 0.4914, 0.7453], ["O", "8b", 0.0836, 0.0127, 0.2263], ["O", "8b", 0.1567, 0.317, 0.4776], ["O", "8b", 0.2503, 0.0204, 0.2961]], "starting_structure": "a measured one from the Crystallography Open Database"}, "defect_in_r²SCAN": {"supercell_vectors_Å": [[0.0, 0.0, -11.117], [0.0, 11.105, -5.558], [12.571, -2.776, 0.0]], "the_16_nearest_atoms_from_the_guest_by_charge_Å": {"+4": [["O", 1.75, -0.82, 1.33], ["O", 1.12, 1.83, -1.25], ["O", -0.52, 0.81, 2.31], ["O", 1.75, -1.0, -1.5], ["O", -0.51, -2.45, -0.38], ["O", -2.29, -0.74, 0.87], ["O", 0.66, 2.53, -0.02], ["O", -2.29, -0.92, -1.85], ["Ta", -2.44, -2.32, -0.35], ["Ta", -2.37, 0.51, 2.48], ["O", -2.65, 1.98, 1.04], ["O", -0.5, 0.82, -3.34], ["O", -0.37, 3.44, -0.43], ["O", -2.59, 1.83, -1.69], ["Bi", 3.04, -2.09, 0.17], ["Bi", 0.53, -2.5, -2.76]], "+2": [["O", 1.76, 1.63, 0.17], ["O", 1.63, -1.14, 1.44], ["O", -0.62, 0.65, 2.33], ["O", 1.7, -1.3, -1.4], ["O", 1.71, 1.47, -1.31], ["O", -0.7, 2.5, -0.49], ["O", -2.34, -0.98, 0.92], ["O", -0.58, -2.69, -0.38], ["O", -0.61, 0.58, -2.96], ["O", -2.49, -1.23, -1.79], ["O", -2.89, 1.69, 1.13], ["Ta", -2.46, 0.26, 2.53], ["Ta", -2.48, -2.57, -0.26], ["O", -2.95, 1.54, -1.65], ["Bi", 2.93, -2.38, 0.23], ["Bi", 0.41, 2.88, -2.51]], "0": [["O", 1.41, -1.43, 1.34], ["O", 1.48, 1.42, 1.34], ["O", 1.47, 1.27, -1.52], ["O", -0.91, 2.28, -0.51], ["O", -0.89, 0.34, 2.32], ["O", 1.42, -1.54, -1.49], ["O", -2.59, -1.29, 0.82], ["O", -0.87, 0.32, -3.17], ["O", -0.85, -3.17, -0.48], ["O", -3.13, 1.39, 1.02], ["Ta", -2.74, -0.04, 2.41], ["O", -2.7, -1.54, -1.91], ["Bi", 0.21, 2.56, -2.71], ["Bi", 2.69, -0.22, -2.68], ["Bi", 2.7, -2.67, 0.12], ["Bi", 0.22, 2.54, 2.84]]}}}, "notes": {"on all the methods": ["Charges from +4 to −2 were calculated, in a supercell of 112 atoms whose images lie 11.1 Å apart. There, at one mean-value k-point, away from Γ, VASP relaxed 95 defect structures with PBEsol, and then, with r²SCAN, the best at each charge that the defect held. A relaxation stops, often at its first step in the second functional, once it is predicted to gain under 4 meV more in the first or 8 meV in the second (16 after its first step), and that gain is counted. One that runs out of steps may have up to 50 meV left. The size correction (after Kumagai and Oba) uses a static permittivity of 66 to 85 by axis. Of the structures in PBEsol, 40 began from random distortions, at charges of +4, +3, +2 and 0, and five of these came to no usable end. Where PBEsol left other forms near the best there, the lowest few were relaxed in r²SCAN too. Last, nine in PBEsol began from the best structure of a nearby charge. That stage found no clearly lower state that is counted.", "An electron that might trap itself beside it wasn't sought.", "Every value leaves out spin–orbit coupling, which in r²SCAN narrows the host's gap by 0.02 eV (1%).", "The host was relaxed with its symmetry kept. On a coarser k-mesh that both codes took, VASP's gap with the supercell's PAW files differs from our DFT code's in HSE06 by −0.061 eV (−1.6%), and in DD-RSH-CAM by −0.062 eV (−1.4%). The conduction-band bottom is set by our DFT code's gap, so depths below it from VASP's cells would change by as much against VASP's own.", "DD-RSH-CAM's share of exact exchange comes from the electronic permittivity in r²SCAN, and wasn't made self-consistent. Fitted to the screening in the random-phase approximation on r²SCAN's bands, its inverse range is 1.40 Å⁻¹.", "The search can still miss a lower structure. In 91 settled defects of a random sample, twelve further random starting structures at each charge that they held lowered the least energy at some Fermi level by over 0.1 eV in 11, in r²SCAN's first supercell. The median of those falls was 0.4 eV (17% of the gap), and the largest 1.9 eV. Counting unstable charges too, 27 of 424 states fell by over 0.1 eV. This record's values include no such further random structures.", "To scale any error here, 0.1 eV is 2.7% of this crystal's gap in HSE06. The tests and other runs of ours that the methods' notes cite mostly used earlier builds of the programs."], "on r²SCAN": ["Aligned by the mean electrostatic potential, HSE06's valence-band top lies 0.57 eV below r²SCAN's, and its conduction-band bottom 0.28 eV above r²SCAN's, whose gap is 2.92 eV with the supercell's settings. Unless it is said below, a deep level stays put while those edges move, so its depth changes by that edge's shift.", "With r²SCAN, VASP also relaxed the states that are stable or nearly so in a larger supercell, of 252 atoms whose images lie 15.1 Å apart, and corrected them likewise. That changed their energies by +0.05 eV at +4, −0.02 eV at +3, −0.01 eV at +2, +0.01 eV at +1, 0.00 eV at +1 with the hole trapped and 0.00 eV at 0. The results include those changes, while the structures and the relaxation that follows a capture are the first cell's. Any other charge takes the change of the nearest one that was repeated without a trapped carrier. Counting from the valence-band top, the first cell alone gave (+4/0) at 0.90 eV.", "The level (+4/+2) takes more than one electron at once, but there the charge +3 lies 0.03 eV higher, so near that a negative U isn't shown. The level (+2/0) takes more than one electron at once (negative U), and there the charge +1 lies 0.26 eV higher with its hole self-trapped (and its self-interaction taken out).", "At a charge of 0, it has 6 O at 2.42 to 2.57 Å, where Bi had 6 O at 2.16 to 2.65 Å, and lies 0.3 Å off the site. At a charge of +2, it has 8 O at 2.40 to 2.78 Å, where Bi had 6 O at 2.16 to 2.65 Å, and lies 0.7 Å off the site, and one O atom has moved 1.3 Å off its site, and two O have formed a bond of 1.49 Å. At a charge of +4, it has 7 O at 2.35 to 2.62 Å, where Bi had 6 O at 2.16 to 2.65 Å (of which 1 O is now 3.48 Å away), and lies 0.9 Å off the site, and one O atom has moved 1.9 Å off its site, and two O have formed a bond of 1.43 Å.", "At a charge of +4 the defect can capture an electron from the conduction-band bottom, which frees 2.85 eV. Its luminescence isn't settled, since with the atoms held the charge of +3 didn't stay on the defect, so these numbers are only for information. Of that relaxation, 0.16 eV is the correction for the cell's size, mostly for the ions' polarisation beyond it. The motion and its forces are only those within the cell. By the forces that set off that motion, the phonons' mean energy is 8 meV, and so the Huang–Rhys factor is 391. The two states' parabolas cross 0.00 eV up, which is the classical barrier to capture without light. Any error in HSE06's gap passes into these energies. This capture is at the level (+4/+3), 0.92 eV above the valence-band top and 2.85 eV below the conduction-band bottom. That isn't among the levels above, since the state at a charge of +3 misses being stable by 0.03 eV where it comes nearest. In that state, with one unpaired electron and 75% of the atoms' spin on two O, it has 8 O at 2.43 to 2.70 Å, where Bi had 6 O at 2.16 to 2.65 Å, and lies 0.8 Å off the site, and one O atom has moved 1.4 Å off its site, and two O have formed a bond of 1.36 Å.", "Where La has a partly filled d or f shell, its levels are less sure, since r²SCAN misplaces such a shell.", "With the Fermi level at the valence-band top, the formation energy is −0.51 eV at a charge of +1. By these runs that charge is never stable.", "O₂ is taken as no richer than at 1000 K and 1 bar, and all else is at 0 K. With the Fermi level less than 0.86 eV above the valence-band top its energy is below zero, so it would form until it had pushed the Fermi level back.", "By this method, but for the move of the valence-band top to HSE06's, the last hole at a charge of +4 and +2 is bound hardly more deeply, if at all, than one that traps itself in the perfect crystal, which gains 0.61 eV with its self-interaction avoided. So it may belong or pass to the host, and those charges may not be stable. In such a compound of Bi and Ta, HSE06's gap may be too wide as well as too narrow, and the levels' depths err with it. The edges' error also passes into the formation energies of charged states, and of those with a shallow or localised carrier.", "At a charge of +4 or +2, some of the holes are in a bond between the host's own O atoms. In r²SCAN the lowest such bond that we found in the perfect crystal, calculated likewise, has its own level (+2/0) 0.75 eV above the valence-band top. To move two of the defect's holes into one far away would cost 0.26 eV at +4 and 0.28 eV at +2. The perfect crystal wasn't tried with several such bonds, which may attract each other, so a level at which a second one forms may still be the host's.", "The chemical potentials rest on energies at 0 K in r²SCAN, by our DFT code, of the elements, the host and any competing phases, each relaxed within its symmetry and searched for lower magnetic states in small cells. Those phases were picked from lists of known and predicted crystals by earlier calculations and learned potentials' estimates, so one may have been missed. Unmeasured cells that seem to be only the host with a little of the guest weren't counted.", "The formation energy depends only on the difference between the two chemical potentials, and other pairs may give the same.", "The potentials depend on a compound of which our lists have no measured structure. If it isn't really so stable, the defect would usually cost less.", "This La has no valence electron left to give once the defect's charge is 0, so at +2 and +4 the further holes are on the host's atoms.", "Only the nearest neighbours are listed, so longer bonds may be left out."], "on HSE06": ["Our DFT code then relaxed the perfect cell and six of the defect's structures in HSE06, on the same lattice. The perfect cell's atoms moved by up to 0.07 Å, which gained 0.29 eV, and the defect's structures were given the same moves beforehand. The valence-band top and the gap of 3.76 eV are HSE06's by our DFT code for the crystal's own cell, whose atoms were relaxed likewise, but on a k-mesh and with its symmetry kept. That narrowed the gap by 0.01 eV.", "At each structure's end our DFT code searched for a lower electronic state, with the net spin free. The atoms were held in that search, so it can miss a state that is lower only once they have moved. For the states that count it found none more than 0.03 eV lower.", "With r²SCAN, VASP also relaxed the states that are stable or nearly so in a larger supercell, of 252 atoms whose images lie 15.1 Å apart, and corrected them likewise. That changed their energies by +0.05 eV at +4, −0.02 eV at +3, −0.01 eV at +2, 0.00 eV at +1 and 0.00 eV at 0. HSE06 wasn't run in that cell, and its energies at those charges are given the same changes. Any other charge takes the change of the nearest one that was repeated without a trapped carrier. Where its own hole is spread and not trapped, that state takes the change of the one without it.", "It takes more than one electron at once (negative U), and there the charge +1 lies 0.44 eV higher. No negative state was found to be stable in the gap.", "Counting from the valence-band top, the study from r²SCAN's energies, in HSE06's gap of 3.77 eV on r²SCAN's structure, has (+4/+2) at 0.88 eV; (+2/0) at 0.90 eV.", "At a charge of 0, it has 6 O at 2.38 to 2.58 Å, where Bi had 6 O at 2.12 to 2.77 Å, and lies 0.3 Å off the site.", "The defect's own relaxation in HSE06 gained 0.26 eV at +4, 0.31 eV at +3, 0.15 eV at +2, 0.06 eV at +1 and 0.04 eV at 0.", "The following capture's numbers are only for information, and aren't settled, since one of its two states isn't counted as stable. At a charge of +2 the defect can capture an electron from the conduction-band bottom, which frees 2.32 eV. Its luminescence isn't settled, since with the atoms held the charge of +1 didn't stay on the defect, so these numbers are only for information. Of that relaxation, 0.14 eV is the correction for the cell's size, mostly for the ions' polarisation beyond it. The motion and its forces are only those within the cell. By the forces that set off that motion, the phonons' mean energy is 10 meV, and so the Huang–Rhys factor is 270. The two states' parabolas cross 0.02 eV up, which is the classical barrier to capture without light. Any error in HSE06's gap passes into these energies. This capture is at the level (+2/+1), 1.44 eV above the valence-band top and 2.32 eV below the conduction-band bottom. That isn't among the levels above, since the state at a charge of +1 misses being stable by 0.44 eV where it comes nearest.", "Where La has a partly filled d or f shell, its levels are less sure, since its starting structures and spins come from semilocal functionals, and a hybrid too can misplace such a shell.", "In the study in r²SCAN, but for the move of the valence-band top to HSE06's, the last hole at a charge of +4 and +2 is bound hardly more deeply, if at all, than one that traps itself in the perfect crystal, which gains 0.61 eV with its self-interaction avoided. So it may belong or pass to the host, and those charges may not be stable. In such a compound of Bi and Ta, HSE06's gap may be too wide as well as too narrow, and the levels' depths err with it.", "At a charge of +4 or +2, some of the holes are in a bond between the host's own O atoms. In HSE06 the lowest such bond that we found in the perfect crystal, calculated likewise, has its own level (+2/0) 0.88 eV above the valence-band top. To move two of the defect's holes into one far away would cost 0.22 eV at +4 and 0.23 eV at +2. The perfect crystal wasn't tried with several such bonds, which may attract each other, so a level at which a second one forms may still be the host's.", "This La has no valence electron left to give once the defect's charge is 0, so at +2 and +4 the further holes are on the host's atoms.", "Only the nearest neighbours are listed, so longer bonds may be left out."], "on DD-RSH-CAM": ["Our DFT code then relaxed the perfect cell and six of the defect's structures in DD-RSH-CAM, on the same lattice. The perfect cell's atoms moved by up to 0.13 Å, which gained 1.06 eV, and the defect's structures were given the same moves beforehand. The valence-band top and the gap of 4.43 eV are DD-RSH-CAM's by our DFT code for the crystal's own cell, whose atoms were relaxed likewise, but on a k-mesh and with its symmetry kept. That narrowed the gap by 0.03 eV. DD-RSH-CAM's share of exact exchange falls from 100% at short range to 19% at long range, which is the inverse of the crystal's electronic permittivity, and is half way between at 0.3 Å. Where a band edge is made of d levels whose shell isn't full, DD-RSH-CAM's gap can be far too wide: by 1 to 3 eV in the monoxides from MnO to NiO (Liu et al., 2020, J. Phys.: Condens. Matter 32, 015502). In our tests it is 0.7 eV too wide in TiO₂, whose shell is empty, and in LiCoO₂, whose cobalt has no moment, it is 6.5 eV where HSE06 gives 4.2.", "At each structure's end our DFT code searched for a lower electronic state, with the net spin free. The atoms were held in that search, so it can miss a state that is lower only once they have moved. For the states that count it found none more than 0.03 eV lower.", "With r²SCAN, VASP also relaxed the states that are stable or nearly so in a larger supercell, of 252 atoms whose images lie 15.1 Å apart, and corrected them likewise. That changed their energies by +0.05 eV at +4, −0.02 eV at +3, −0.01 eV at +2, 0.00 eV at +1 and 0.00 eV at 0. DD-RSH-CAM wasn't run in that cell, and its energies at those charges are given the same changes. Any other charge takes the change of the nearest one that was repeated without a trapped carrier. Where its own hole is spread and not trapped, that state takes the change of the one without it.", "Its levels in DD-RSH-CAM aren't settled, since not every run finished soundly.", "Counting from the valence-band top, the study from r²SCAN's energies, in HSE06's gap of 3.8 eV, has (+4/+2) at 0.88 eV; (+2/0) at 0.90 eV. That puts (+4/+2) 2.88 eV and (+2/0) 2.87 eV below HSE06's conduction-band bottom.", "These further numbers aren't settled. By DD-RSH-CAM's own states, at +4, +2, +1 and 0, the metastable (+1/0) lies 1.03 eV above the valence-band top, (+4/+2) lies 1.47 eV above the valence-band top and (+2/0) lies 1.48 eV above the valence-band top."]}, "run_times": ["HSE06 single point, with a search for lower states, in our DFT code, 2 runs (112 atoms): 852 to 4,454 s each on 8 vCPUs (AMD EPYC, Intel Xeon).", "HSE06 relaxation, with a search for lower states, in our DFT code, 7 runs (112 atoms): 1,200 to 14,875 s each on 8 vCPUs (AMD EPYC, Intel Xeon).", "HSE06 band edges of the host in our DFT code (28 atoms): 61 s on 16 vCPUs (AMD EPYC).", "HSE06 relaxation of the host's own cell in our DFT code (28 atoms): 318 s on 8 vCPUs (AMD EPYC).", "HSE06 band edges of the host in our DFT code (28 atoms): 111 s on 8 vCPUs (AMD EPYC).", "DD-RSH-CAM single point, with a search for lower states, in our DFT code (112 atoms): 1,713 s on 8 vCPUs (AMD EPYC).", "DD-RSH-CAM relaxation, with a search for lower states, in our DFT code, 6 runs (112 atoms): 2,359 to 11,980 s each on 8 vCPUs (AMD EPYC, Intel Xeon).", "DD-RSH-CAM band edges of the host in our DFT code (28 atoms): 129 s on 16 vCPUs (AMD EPYC).", "DD-RSH-CAM relaxation of the host's own cell in our DFT code (28 atoms): 524 s on 8 vCPUs (AMD EPYC).", "DD-RSH-CAM band edges of the host in our DFT code (28 atoms): 783 s on 8 vCPUs (Intel Xeon).", "DD-RSH-CAM relaxation, with a search for lower states, in our DFT code, which ended unfinished: 21,603 s on 8 vCPUs (Intel Xeon).", "HSE06 single point of a reference in our DFT code, 2 runs (2 to 4 atoms): 30 to 67 s each on 8 vCPUs (AMD EPYC).", "r²SCAN single point, with a search for lower states, in our DFT code, 4 runs (112 atoms): 144 to 366 s each on 8 vCPUs (AMD EPYC).", "r²SCAN single point of a reference in our DFT code, 2 runs (2 to 4 atoms): 5 s each on 8 vCPUs (AMD EPYC)."]}